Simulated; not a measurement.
{"formula": "BeGeAs2", "space_group": "I-42d", "property": "surface energy and band edges", "of": {"face": "(1 0 1)", "terminations": ["As, with Be at 0.60 Å beneath it as cut", "Be, with As at 0.47 Å beneath it as cut"]}, "method": {"name": "r²SCAN on a slab, with HSE06 for the band edges that are marked so", "program": "dft", "known_error": "We haven't tested such a face's values against measurement."}, "notes": ["The surface stress is rough: in our test on one face of a metal, it went from 0.8 to 1.9 N/m with the mesh and the thickness.", "The cut breaks 9.2 Be–As (2.26 Å) and 3.1 Ge–As (2.43 Å) bonds per nm², for the two new faces together.", "The slab's two sides differ, so its energy and stress are their means, and any pair of numbers is in the order of the terminations.", "The slab is bare and stoichiometric. A learned potential (PET-OMat) chose its cut and starting positions, from which r²SCAN relaxed it, with its middle held. A reconstruction may have been missed."], "caution": "Some of these results are doubtful; see the notes after them.", "values": {"mean_surface_energy_J_per_m2": 1.17, "ionisation_energy_eV": null, "electron_affinity_eV": null, "mean_tensile_surface_stress_averaged_over_directions_N_per_m": 1.3, "outer_atoms_move_out_from_slab_middle_A": [{"As": -0.03}, {"Be": -0.77}]}, "structure": {"cell": {"a": 5.4, "c": 10.849}, "sites": [["Be", "4a", 0, 0, 0], ["Ge", "4b", 0, 0, 0.5], ["As", "8d", 0.2217, 0.25, 0.125]], "relaxed_in": "r²SCAN", "starting_structure": "a calculated one from the Materials Project", "slab": {"atoms": 40, "thickness_A": 24.2, "surface_cell": {"a": 5.4, "b": 6.63, "gamma": 114.0}}}, "ground_state": {"method": "r²SCAN", "program": "dft", "energy_above_hull_meV_per_atom": 0, "magnetic_order": "none"}, "notes_on_the_results": {"notes": ["Once relaxed, the slab seems to have an electric field inside, which tilts its levels from one face to the other. So its levels are unreliable, and aren't given as values.", "The slab has no gap, because its faces have states of their own or charge passes between them. Moments or a larger reconstruction could open a gap and lower the energy.", "Another cut of this face gives 1.07 J/m², as the mean of its two sides.", "Another cut of this face gives 1.16 J/m², as the mean of its two sides.", "Another cut of this face gives 1.08 J/m².", "The remaining notes are on the crystal's structure and ground state.", "At its size, the gap in r²SCAN is typically 20 to 40% too narrow, by our tests, and can be under half the real one."]}, "run_times": {"this_property": ["The learned potential PET-OMat, first guess at the structure, which DFT may not use (8 atoms): 13 s on 4 vCPUs (AMD EPYC).", "The learned potential PET-OMat, screening and relaxations of candidate slabs, 3 runs (at most 128 atoms): from 57 s (1 face) to 4.8 min (13 faces) on 16 vCPUs (AMD EPYC), summing to 6.9 min.", "r²SCAN relaxation in a fixed cell, 14 runs (cell with vacuum): from 27 s (24 atoms, 16 k-points, 6 steps) to 6.1 min (80 atoms, 21 k-points, 6 steps) on 16 vCPUs (AMD EPYC), summing to 24 min.", "r²SCAN single point, 29 runs: from 14 s (16 atoms, 126 k-points) to 5.3 min (80 atoms, 50 k-points, cell with vacuum) on 16 vCPUs (AMD EPYC), summing to 42 min.", "r²SCAN single point, 7 runs: from 15 s (8 atoms, 225 k-points) to 1.7 min (8 atoms, 1,260 k-points) on 4 vCPUs (AMD EPYC), summing to 5.1 min.", "r²SCAN single point with band energies, 4 runs (cell with vacuum): from 71 s (40 atoms, 25 k-points, bands at 20 k-points) to 3.3 min (80 atoms, 18 k-points, bands at 18 k-points) on 16 vCPUs (AMD EPYC), summing to 9.7 min.", "r²SCAN single point with band energies, 2 runs (8 atoms, bands at 1 k-point): 8 s (5×5×5 k-mesh) and 9 s (147 k-points) on 4 vCPUs (AMD EPYC).", "HSE06 single point with band energies (8 atoms, 5×5×5 k-mesh, bands at 4 k-points): 38 s on 16 vCPUs (AMD EPYC).", "HSE06 single point, 5 runs (cell with vacuum): from 6.4 min (24 atoms, 9 k-points) to 1.7 h (48 atoms, 6 k-points) on 16 vCPUs (AMD EPYC), summing to 2.8 h.", "HSE06 single point, unfinished (48 atoms, 8 k-points, cell with vacuum): 5.0 h on 16 vCPUs (AMD EPYC).", "Together these used 148 vCPU-hours.", "These runs were for 7 cuts of its faces together."]}}